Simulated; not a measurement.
{"formula": "SiO2", "space_group": "Cmce", "property": "effective masses", "method": {"name": "r²SCAN without spin–orbit coupling or phonons, as the bare bands' conductivity masses, averaged over each edge's carriers at 300 K", "program": "The DFT code and BoltzTraP2 26.3.1", "known_error": "In our tests against HSE06 with spin–orbit coupling, r²SCAN's mean masses were 8% off for the electrons of 12 semiconductors and 13% off for the holes of nine, which were mostly too light."}, "notes": ["A carrier's mass is the harmonic mean over directions.", "The distance to the next band is the least at one k-point, among the states within 0.1 eV of the edge.", "The remaining notes are on the crystal's structure and ground state.", "The gap in r²SCAN is typically 20 to 30% too narrow, by our tests."], "caution": "The crystal's structure or ground state is in some doubt; see the notes after the results.", "values": {"electron_mass_mₑ": 0.61, "electron_density_of_states_mass_mₑ": 0.61, "effective_density_of_conduction_states_at_300_K_per_cm3": 1.2e+19, "conduction_bottom_at": "Γ", "distance_to_the_next_conduction_band_eV": 1.68, "hole_mass_mₑ": 2.4, "hole_masses_by_direction_mₑ": {"along a": 1.2, "along c": 2.8, "along b": 10}, "hole_density_of_states_mass_mₑ": 4.0, "effective_density_of_valence_states_at_300_K_per_cm3": 2e+20, "valence_top_at": "Γ", "distance_to_the_next_valence_band_eV": 0.0}, "measured": ["Measured on SiO2 (amorphous): electron mass 0.5 m_e (film, tunnelling effective mass, thermally grown thin oxide, Fowler-Nordheim tunnelling)."], "structure": {"cell": {"a": 9.068, "b": 10.15, "c": 8.954}, "sites": [["Si", "16g", 0.1699, 0.1353, 0.0921], ["O", "8c", 0.25, 0.25, 0], ["O", "8d", 0.1784, 0, 0], ["O", "8e", 0.25, 0.1147, 0.25], ["O", "8f", 0, 0.1756, 0.1199]], "relaxed_in": "r²SCAN", "starting_structure": "a calculated one from the Open Quantum Materials Database"}, "ground_state": {"method": "r²SCAN", "program": "dft", "energy_above_hull_meV_per_atom": 20, "magnetic_order": "none"}, "notes_on_the_results": {"notes": ["The remaining notes are on the crystal's structure and ground state.", "The crystal lies 20 meV per atom above another structure of this formula, a measured one (COD 9005017) in space group P3_221."]}, "run_times": {"this_property": ["r²SCAN single point with band energies, 6 runs (24 atoms, 32 k-points): from 4 s (bands at 32 k-points) to 38 s (bands at 320 k-points) on 16 vCPUs, summing to 1.7 min.", "r²SCAN single point with band energies (24 atoms, 32 k-points, bands at 1 k-point): 13 s on 4 vCPUs (Intel Xeon).", "BoltzTraP2, band interpolation and Boltzmann transport (24 atoms, 7 bands, 444 irreducible k-points): 10 s on 4 vCPUs (AMD EPYC).", "Together these used 28 vCPU-minutes."]}}